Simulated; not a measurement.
{"formula": "Sc10In3Sb3", "space_group": "P-62m", "property": "a calculation that gave no result", "of": {"calculation": "magnetocrystalline anisotropy", "settings": {"functional": "r2SCAN", "self-consistent": false}}, "method": {"name": "magnetocrystalline anisotropy, for the crystal as relaxed in r²SCAN", "program": "dft"}, "caution": "The crystal's structure or ground state is in some doubt; see the notes after the results.", "structure": {"cell": {"a": 8.416, "c": 6.088}, "sites": [["Sc", "3f", 0.2366, 0, 0], ["Sc", "3g", 0.7635, 0, 0.5], ["Sc", "4h", "1/3", "2/3", 0.2467], ["In", "3f", 0.6063, 0, 0], ["Sb", "3g", 0.3942, 0, 0.5]], "relaxed_in": "r²SCAN", "starting_structure": "a calculated one, made by putting other elements into a structure from the Materials Project or the Crystallography Open Database and relaxing it with the learned potential PET-OMat"}, "ground_state": {"method": "r²SCAN", "program": "dft", "energy_above_hull_meV_per_atom": 0, "magnetic_order": "ferromagnetic", "kind_of_order_is_decided_in_this_method": false}, "notes_on_the_results": {"notes": ["The anisotropy is not settled, since the spins' response to spin–orbit coupling could not be solved.", "The remaining notes are on the crystal's structure and ground state.", "The magnetic order is undecided, since a rougher run with opposed spins, which are slight within the atomic spheres, ended near or below parallel spins and wasn't followed up. DFT often gives a metal weak moments that the real one lacks, so this one's may not be real."]}, "run_times": {"this_calculation": ["r²SCAN single point with force-theorem magnetic anisotropy, stopped by an error (16 atoms, 150 k-points, spin-polarised): 1.8 min on 16 vCPUs (AMD EPYC)."]}}